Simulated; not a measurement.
{"material": "amorphous SiO₂/largely crystalline HfO₂ with an oxide layer of 75% Sn and 25% Mg", "family": "dipole layers between amorphous silica and largely crystalline hafnia", "design": {"dopant": "Sn", "codopant": "Mg", "share": 25}, "added_cations_1e14_per_cm2": {"Mg": 1.81, "Sn": 5.44}, "method": "Learned potentials made this structure. NEP89 quenched the two films, and PET-MAD relaxed them, and then, with every mass set to 25 u, melted the middle of the stack at 5000 K, held it at 3200 K for 4.5 ps, cooled it to 1400 K in 9 ps and then to 100 K, and relaxed it. r²SCAN at 500 eV (PAW, Γ point, dipole correction) then relaxed it for up to 12 steps, towards 0.12 eV/Å. Atoms tagged 0 stayed where the potentials put them, and those tagged 2 moved as one body. The undoped stacks' and crystalline oxides' values were calculated beforehand in the DFT code, with the same PAW files. A threshold shift is the vacuum step of a blank, which is the same stack with a layer of HfO₂, less this stack's.", "check_against_measurements": "This method missed its check: for six elements, differences between mean shifts were 0.32 V off, where 0.25 was allowed and predicting no change gives 0.44. That supports a large change's direction, and not its size. The other quantities are unchecked. No measured shift was compared for Sn.", "limits": "There is no silicon channel, gate metal or fixed charge, and the layer was put at the interface by hand. The potentials have no explicit long-range electrostatics. PET-MAD's energies favour large dipoles more than r²SCAN's do, so it probably exaggerates differences between layers. The slab's free faces can set its gap. The melt's height is fixed by an assumed volume for each oxide, which the added thickness mostly repeats.", "note": "This is one small glass. Its step scatters from glass to glass by 0.6 to 1.2 V, depending on the layer, so only the mean of many is a prediction. A state's shares are as the DFT code divides it among the atoms, and another division would give other shares.", "zero_of_the_shifts": "The blank only adds HfO₂ to HfO₂, which should shift nothing, yet its vacuum step lies 0.26 ± 0.05 V from that of the stack with no layer, for an unknown cause. So the zero of these shifts is unsure by about that much, and those from the blank were mostly more negative than the measured ones. This layer's mean shift is negative from the blank and positive from the stack with no layer, so the calculation doesn't show which way it moves a threshold.", "threshold_shift_of_all_cells_V": {"mean": -0.098, "standard_error": 0.077, "cells": 116, "mean_from_the_stack_with_no_layer": 0.179}, "r2SCAN": {"vacuum_step_hafnia_less_silica_eV": -1.536, "slab_gap_eV": 3.248, "highest_filled_state_shares": {"O": 0.56, "Si": 0.04, "Hf": 0.0, "Sn": 0.41, "Mg": 0.0}, "lowest_empty_state_shares": {"O": 0.62, "Si": 0.03, "Hf": 0.05, "Sn": 0.3, "Mg": 0.01}, "threshold_shift_V": 0.241, "largest_force_left_eV_per_angstrom": 0.113, "dopants": {"Mg": {"effective_coordination_number": 4.79, "oxygen_bond_angstrom": 2.062, "share_of_its_oxygens_on_Si": 0.22, "share_of_its_oxygens_on_Hf": 0.67}, "Sn": {"effective_coordination_number": 4.02, "oxygen_bond_angstrom": 1.996, "share_of_its_oxygens_on_Si": 0.43, "share_of_its_oxygens_on_Hf": 0.43}}, "Si_O_Si_bridges": 43, "oxygens_on_one_Si": 10, "O_O_bonds": 1}, "structure_from_the_learned_potentials": {"cell_angstrom": [10.5, 10.5, 29.0], "elements": "O O Si O O O O Si O O O Si O O O Si O Si Si O O O O O O O Si O Si Si O O O Si O O Si O Si O Si O O O O Si O O Si O Si O O O O Si O O Si O O Si Si O O Si Si O Si Si O O O O Hf O O O O O O O O O Hf Hf O Hf Hf O O Hf O Hf O O O Hf O Hf Hf O O O O O O Hf Hf O O O Hf Hf O O Hf O Hf O O Hf O O O Hf O O O O Hf Hf O Hf O O O Hf O O O O Hf Hf O O Sn Mg O O Sn O Sn Sn O O O O O O O O Sn Sn Mg O", "tags": "1000100110000110010010110010011010101111100110011111001110000100111100112212111222122212111221121121212122212211121212112222122111122211211121211111111111111111111111", "positions_angstrom": [[6.419, 9.144, 9.84], [10.329, 9.98, 5.454], [3.38, 1.358, 6.157], [6.757, 5.049, 8.351], [0.333, 9.141, 10.127], [6.169, 8.656, 5.654], [4.841, 9.188, 7.836], [3.91, 9.42, 12.015], [0.105, 4.38, 12.762], [3.032, 5.545, 5.229], [8.821, 7.913, 5.53], [7.364, 7.682, 6.197], [7.902, 3.769, 6.382], [8.558, 7.895, 10.381], [2.971, 1.986, 10.177], [0.332, 0.782, 6.272], [10.494, 8.426, 7.562], [4.171, 2.087, 9.121], [10.331, 9.633, 8.651], [9.469, 2.91, 8.378], [7.105, 3.177, 10.182], [4.723, 3.605, 8.978], [5.482, 5.149, 10.852], [5.252, 0.891, 9.461], [10.488, 4.592, 6.674], [1.016, 7.548, 5.263], [10.062, 3.724, 9.702], [3.54, 8.05, 5.891], [9.413, 3.357, 6.817], [4.666, 4.685, 12.198], [1.632, 6.462, 14.259], [0.295, 0.471, 7.876], [10.011, 2.525, 10.77], [10.304, 8.426, 5.932], [2.88, 8.326, 12.695], [1.853, 0.997, 5.837], [9.316, 0.11, 13.595], [3.434, 5.723, 12.455], [3.102, 1.944, 11.78], [9.34, 4.982, 10.48], [0.385, 2.795, 13.1], [9.912, 2.078, 5.95], [6.963, 6.157, 5.894], [8.353, 5.5, 12.93], [0.906, 4.483, 9.138], [3.625, 4.202, 5.995], [1.872, 6.428, 7.394], [9.702, 1.66, 13.189], [7.762, 8.628, 9.172], [3.882, 9.263, 10.37], [6.083, 4.26, 9.617], [7.806, 0.215, 14.169], [3.558, 1.579, 7.764], [3.666, 2.724, 5.305], [1.029, 2.323, 17.904], [5.027, 9.766, 9.344], [3.488, 0.467, 12.287], [4.324, 0.111, 5.69], [2.386, 6.914, 5.911], [5.187, 4.408, 6.362], [7.48, 7.823, 7.797], [9.858, 8.385, 11.25], [4.714, 9.126, 6.235], [2.556, 3.998, 7.218], [10.362, 6.981, 11.902], [3.015, 6.908, 13.503], [9.64, 5.495, 11.995], [1.651, 2.234, 12.339], [6.7, 4.818, 6.74], [1.29, 4.928, 7.63], [4.195, 7.1, 14.648], [8.712, 9.912, 8.81], [6.5, 5.824, 23.707], [1.25, 8.578, 21.946], [2.916, 3.39, 18.138], [1.242, 5.85, 21.755], [10.348, 10.178, 14.84], [2.89, 2.006, 19.744], [5.628, 4.756, 13.48], [4.754, 8.58, 21.934], [4.753, 0.605, 21.75], [6.5, 0.574, 23.702], [4.511, 7.523, 17.698], [2.998, 5.826, 23.701], [10.003, 9.698, 22.244], [8.248, 1.861, 23.339], [3.091, 4.706, 20.07], [8.249, 7.11, 23.337], [1.182, 0.961, 19.613], [6.443, 5.672, 15.989], [7.377, 7.915, 14.189], [4.75, 1.863, 23.333], [4.749, 3.329, 21.944], [4.732, 0.938, 19.704], [6.43, 4.728, 20.09], [10.0, 8.263, 23.771], [1.341, 4.766, 18.277], [8.365, 0.98, 19.66], [6.498, 8.265, 23.758], [4.747, 6.026, 19.658], [4.75, 7.115, 23.328], [5.404, 9.136, 12.537], [6.498, 3.015, 23.768], [10.002, 7.287, 19.908], [1.246, 3.326, 21.943], [9.997, 5.821, 23.707], [8.256, 8.575, 21.946], [10.05, 8.718, 18.511], [9.995, 4.445, 22.236], [9.997, 3.013, 23.764], [6.387, 7.268, 19.613], [9.97, 4.796, 20.05], [8.175, 6.163, 19.619], [2.996, 4.446, 22.236], [10.034, 9.985, 20.106], [3.003, 8.264, 23.758], [2.932, 8.754, 18.491], [10.003, 0.572, 23.716], [9.978, 3.716, 18.268], [3.056, 7.283, 19.876], [2.997, 3.014, 23.764], [3.003, 9.697, 22.233], [8.256, 0.599, 21.759], [4.751, 5.85, 21.751], [8.396, 10.135, 18.137], [1.248, 1.861, 23.336], [3.004, 0.573, 23.7], [1.261, 7.579, 18.08], [6.618, 2.019, 19.774], [6.444, 9.977, 19.955], [6.627, 3.357, 18.207], [6.5, 4.446, 22.238], [8.246, 3.322, 21.944], [1.247, 7.112, 23.335], [10.026, 2.087, 19.923], [8.455, 2.274, 17.945], [8.247, 5.849, 21.755], [1.283, 6.14, 19.673], [4.808, 4.82, 17.986], [3.032, 9.972, 20.114], [1.245, 0.603, 21.755], [10.073, 4.611, 16.389], [6.506, 9.698, 22.233], [6.664, 8.842, 18.225], [8.326, 7.646, 18.062], [9.57, 9.52, 12.405], [6.932, 6.052, 14.117], [7.992, 0.79, 16.374], [2.952, 4.734, 16.208], [4.763, 2.388, 18.273], [4.789, 1.054, 16.414], [6.455, 2.122, 16.444], [4.527, 6.002, 16.307], [6.184, 9.456, 14.34], [1.28, 10.07, 18.104], [3.051, 1.969, 16.485], [0.954, 2.959, 14.657], [9.948, 0.64, 15.908], [8.136, 4.785, 18.196], [4.147, 3.137, 12.154], [6.561, 9.704, 16.385], [4.563, 0.014, 14.788], [1.152, 4.875, 15.325], [8.126, 1.562, 10.787], [1.204, 1.506, 16.087], [4.515, 10.215, 18.027]]}, "structure_after_r2SCAN": {"cell_angstrom": [10.5, 10.5, 29.0], "elements": "O O Si O O O O Si O O O Si O O O Si O Si Si O O O O O O O Si O Si Si O O O Si O O Si O Si O Si O O O O Si O O Si O Si O O O O Si O O Si O O Si Si O O Si Si O Si Si O O O O Hf O O O O O O O O O Hf Hf O Hf Hf O O Hf O Hf O O O Hf O Hf Hf O O O O O O Hf Hf O O O Hf Hf O O Hf O Hf O O Hf O O O Hf O O O O Hf Hf O Hf O O O Hf O O O O Hf Hf O O Sn Mg O O Sn O Sn Sn O O O O O O O O Sn Sn Mg O", "tags": "1000100110000110010010110010011010101111100110011111001110000100111100112212111222122212111221121121212122212211121212112222122111122211211121211111111111111111111111", "positions_angstrom": [[6.433, 9.13, 9.837], [10.329, 9.98, 5.454], [3.38, 1.358, 6.157], [6.757, 5.049, 8.351], [0.367, 9.152, 10.11], [6.169, 8.656, 5.654], [4.841, 9.188, 7.836], [4.027, 9.549, 12.024], [0.259, 4.428, 12.716], [3.032, 5.545, 5.229], [8.821, 7.913, 5.53], [7.364, 7.682, 6.197], [7.902, 3.769, 6.382], [8.587, 7.913, 10.392], [3.019, 2.004, 10.185], [0.332, 0.782, 6.272], [10.494, 8.426, 7.562], [4.198, 2.083, 9.106], [10.331, 9.633, 8.651], [9.469, 2.91, 8.378], [7.088, 3.214, 10.229], [4.723, 3.605, 8.978], [5.482, 5.231, 10.794], [5.31, 0.91, 9.413], [10.488, 4.592, 6.674], [1.016, 7.548, 5.263], [10.068, 3.729, 9.696], [3.54, 8.05, 5.891], [9.413, 3.357, 6.817], [4.696, 4.821, 12.164], [1.746, 6.637, 14.252], [0.295, 0.471, 7.876], [10.014, 2.532, 10.76], [10.304, 8.426, 5.932], [2.958, 8.513, 12.723], [1.853, 0.997, 5.837], [9.431, 0.17, 13.562], [3.514, 5.906, 12.432], [3.166, 2.033, 11.783], [9.368, 4.996, 10.488], [0.49, 2.852, 13.136], [9.912, 2.078, 5.95], [6.963, 6.157, 5.894], [8.491, 5.473, 12.984], [0.916, 4.48, 9.138], [3.625, 4.202, 5.995], [1.872, 6.428, 7.394], [9.794, 1.741, 13.229], [7.778, 8.623, 9.172], [3.928, 9.35, 10.392], [6.075, 4.279, 9.612], [7.918, 0.287, 14.116], [3.558, 1.579, 7.764], [3.666, 2.724, 5.305], [1.183, 2.62, 17.842], [5.064, 9.784, 9.328], [3.692, 0.611, 12.305], [4.324, 0.111, 5.69], [2.386, 6.914, 5.911], [5.187, 4.408, 6.362], [7.48, 7.823, 7.797], [9.901, 8.412, 11.238], [4.714, 9.126, 6.235], [2.556, 3.998, 7.218], [10.421, 7.013, 11.887], [3.118, 7.085, 13.486], [9.734, 5.516, 11.984], [1.698, 2.196, 12.357], [6.7, 4.818, 6.74], [1.29, 4.928, 7.63], [4.336, 7.272, 14.595], [8.716, 9.914, 8.812], [6.672, 6.194, 23.647], [1.422, 8.948, 21.887], [3.083, 3.666, 18.065], [1.413, 6.22, 21.695], [10.466, 10.214, 14.789], [3.064, 2.333, 19.679], [5.705, 4.855, 13.411], [4.925, 8.95, 21.875], [4.924, 0.974, 21.69], [6.672, 0.944, 23.643], [4.639, 7.797, 17.59], [3.169, 6.195, 23.641], [10.174, 10.068, 22.184], [8.42, 2.23, 23.28], [3.243, 5.051, 20.03], [8.42, 7.479, 23.277], [1.358, 1.28, 19.554], [6.51, 5.656, 15.944], [7.448, 7.946, 14.178], [4.922, 2.232, 23.274], [4.92, 3.698, 21.884], [4.917, 1.274, 19.642], [6.595, 5.077, 20.03], [10.171, 8.632, 23.712], [1.516, 5.072, 18.214], [8.534, 1.324, 19.6], [6.669, 8.635, 23.699], [4.908, 6.333, 19.608], [4.921, 7.484, 23.268], [5.517, 9.226, 12.532], [6.669, 3.385, 23.708], [10.177, 7.627, 19.846], [1.417, 3.695, 21.884], [10.168, 6.19, 23.647], [8.427, 8.944, 21.887], [10.216, 9.036, 18.439], [10.167, 4.814, 22.177], [10.168, 3.383, 23.705], [6.533, 7.596, 19.536], [10.141, 5.144, 19.985], [8.344, 6.485, 19.554], [3.168, 4.816, 22.177], [10.222, 10.326, 20.026], [3.175, 8.634, 23.698], [3.111, 9.062, 18.428], [10.175, 0.942, 23.656], [10.142, 4.024, 18.22], [3.235, 7.624, 19.819], [3.169, 3.384, 23.704], [3.174, 10.067, 22.173], [8.427, 0.969, 21.699], [4.922, 6.219, 21.692], [8.528, 10.446, 18.106], [1.42, 2.231, 23.276], [3.176, 0.943, 23.641], [1.432, 7.9, 18.03], [6.796, 2.368, 19.677], [6.616, 10.33, 19.936], [6.804, 3.649, 18.066], [6.671, 4.816, 22.178], [8.418, 3.691, 21.884], [1.418, 7.481, 23.276], [10.196, 2.428, 19.862], [8.634, 2.576, 17.847], [8.419, 6.219, 21.695], [1.457, 6.463, 19.605], [4.907, 5.11, 17.954], [3.201, 10.313, 20.044], [1.417, 0.972, 21.695], [10.212, 4.854, 16.316], [6.678, 10.067, 22.173], [6.826, 9.162, 18.21], [8.499, 7.952, 18.018], [9.651, 9.57, 12.377], [7.045, 6.079, 14.098], [8.158, 0.97, 16.293], [3.109, 4.904, 16.118], [4.939, 2.69, 18.178], [4.94, 1.283, 16.33], [6.631, 2.304, 16.371], [4.639, 6.235, 16.273], [6.305, 9.531, 14.333], [1.481, 10.406, 18.013], [3.199, 2.155, 16.462], [1.08, 3.067, 14.674], [10.121, 0.652, 15.888], [8.303, 5.086, 18.149], [4.113, 3.3, 12.15], [6.756, 9.842, 16.323], [4.712, 0.131, 14.79], [1.3, 5.013, 15.262], [8.129, 1.606, 10.808], [1.35, 1.6, 16.145], [4.757, 10.496, 17.991]]}, "run_times": ["melt and quench of 2 cells with the learned potential PET-MAD, 64 runs (166 atoms): 2,126 to 6,181 s each on 4 vCPUs (AMD EPYC, Intel Xeon).", "r²SCAN relaxation, 127 runs (166 atoms): 137 to 1,280 s each on 16 vCPUs (AMD EPYC, Intel Xeon).", "HSE06 single point, 4 runs (166 atoms): 487 to 764 s each on 16 vCPUs (AMD EPYC, Intel Xeon)."]}